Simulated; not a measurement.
{"formula": "NbPdP2", "space_group": "Pnma", "property": "plasma frequency and Fermi velocity", "method": {"name": "r²SCAN", "program": "The DFT code and BoltzTraP2 26.3.1", "known_error": "In our tests on 28 metals, its plasma frequencies missed the measured ones by 13% in the median and were mostly too high, most of all in the magnets Fe and FeSn, at 1.7 and 2.6 times the measured."}, "notes": ["BoltzTraP2 interpolated the bands from 7140 irreducible k-points. The sums over the Fermi surface are at 300 K, without spin–orbit coupling. The plasma frequency is Drude's, unscreened. All electrons are taken to have one mean free path λ, which isn't calculated. Correlations that make electrons heavier are left out."], "structure": {"cell": {"a": 5.638, "b": 3.386, "c": 12.581}, "sites": [["Nb", "4c", 0.0248, 0.25, 0.1689], ["Pd", "4c", 0.0315, 0.25, 0.4094], ["P", "4c", 0.147, 0.25, 0.7016], ["P", "4c", 0.1643, 0.25, 0.9646]], "relaxed_in": "r²SCAN", "starting_structure": "a calculated one from the Alexandria database"}, "values": {"plasma_frequency_eV": 3.14, "rms_fermi_velocity_1e5_m_per_s": 5.06, "resistivity_times_mean_free_path_1e-16_ohm_m2": 26.2, "lowest_plasma_frequency_eV": 2.56, "highest_plasma_frequency_eV": 3.39, "resistivity_times_mean_free_path_along_best_axis_1e-16_ohm_m2": 21.8, "resistivity_times_mean_free_path_along_worst_axis_1e-16_ohm_m2": 38.8}, "ground_state": {"method": "r²SCAN", "program": "dft", "energy_above_hull_meV_per_atom": 27, "magnetic_order": "none"}, "notes_on_the_results": {"notes": ["The plasma frequency is 3.39 eV along a, 3.38 along b and 2.56 along c, with a root mean square of 3.14. On their own k-mesh, these sums have 0.22 states per eV and atom at the Fermi level.", "The resistivity times λ is 21.8 × 10⁻¹⁶ Ω m² along a, 23.3 along b and 38.8 along c, with a harmonic mean of 26.2."]}, "run_times": {"this_property": ["r²SCAN single point with band energies, 19 runs (16 atoms, 216 k-points): from 11 s (bands at 70 k-points) to 47 s (bands at 1,040 k-points) on 16 vCPUs (AMD EPYC), summing to 9.7 min.", "BoltzTraP2, band interpolation and Boltzmann transport, 5 runs (16 atoms, 6 bands): from 3 s (70 irreducible k-points) to 44 s (2,640 irreducible k-points) on 4 vCPUs (AMD EPYC), summing to 62 s.", "BoltzTraP2, band interpolation and Boltzmann transport (16 atoms, 6 bands, 7,140 irreducible k-points): 3.3 min on 32 vCPUs (AMD EPYC).", "Together these used 4.4 vCPU-hours."]}}